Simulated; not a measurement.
{"series": "6 layers of H-MoTe₂", "what_changes": "the stacking", "about": "These values are gathered from the members' own records, and the series may have further members that aren't given here. A pair of members is compared in the methods that have both. The methods disagree on it if two put it in opposite orders, each by more than any stated margin, and it's otherwise too close to tell if one is within that margin. Signs are counted likewise. A percentage is null where the mean size is within the margin. Agreement between methods doesn't show that they're right.", "quantities": [{"quantity": "the potential's step, in mV", "methods_and_checks": ["Plane-wave PAW DFT in VASP, for free-standing layers with static nuclei, each in its method's own structure. Any values in HSE06 or the RPA are instead single points on the r²SCAN+rVV10 structures. Each layer's type of structure is assumed, and it may never have been made in that form. A stacking's letters are its planes' sites from the bottom, with capitals for the anions and a space between layers. A step is the electrostatic potential in the vacuum above less that below. r²SCAN+rVV10's steps are 10% off measured ones in bilayers and 20% in thicker stacks, for BN and dichalcogenides. It puts MoS₂'s above those of WS₂, MoSe₂ and WSe₂, where the one study of all four puts it lowest. Binding energies and gaps weren't checked against measurements. "], "members": [{"member": "AbA BcB AbA BcB AbA BcB", "r²SCAN+rVV10": -51.5, "LDA": -70.5, "HSE06-D3(BJ)": -51.4}, {"member": "AbA BcB CaC AbA BcB CaC", "r²SCAN+rVV10": -264.5, "LDA": -346.4, "HSE06-D3(BJ)": -264.6}], "agreement": {"margin": 2.0, "all methods": {"on_each_member's_sign": {"agree": 2, "disagree": 0}, "on_each_pair's_order": {"agree": 1, "disagree": 0}}, "LDA against r²SCAN+rVV10": {"on_each_member's_sign": {"agree": 2, "disagree": 0}, "on_each_pair's_order": {"agree": 1, "disagree": 0}, "mean_difference": -50.4, "mean_absolute_difference_as_percent_of_the_mean_size": 31.9, "mean_absolute_difference_in_changes_between_members_as_percent_of_their_mean_size": 29.5}, "HSE06-D3(BJ) against r²SCAN+rVV10": {"on_each_member's_sign": {"agree": 2, "disagree": 0}, "on_each_pair's_order": {"agree": 1, "disagree": 0}, "mean_difference": 0.0, "mean_absolute_difference_as_percent_of_the_mean_size": 0.1, "mean_absolute_difference_in_changes_between_members_as_percent_of_their_mean_size": 0.1}}}, {"quantity": "the binding energy per interface, in meV/Å²"}, {"quantity": "the gap, in eV", "methods_and_checks": ["Plane-wave PAW DFT in VASP, for free-standing layers with static nuclei, each in its method's own structure. Any values in HSE06 or the RPA are instead single points on the r²SCAN+rVV10 structures. Each layer's type of structure is assumed, and it may never have been made in that form. A stacking's letters are its planes' sites from the bottom, with capitals for the anions and a space between layers. A step is the electrostatic potential in the vacuum above less that below. r²SCAN+rVV10's steps are 10% off measured ones in bilayers and 20% in thicker stacks, for BN and dichalcogenides. It puts MoS₂'s above those of WS₂, MoSe₂ and WSe₂, where the one study of all four puts it lowest. Binding energies and gaps weren't checked against measurements. "], "members": [{"member": "AbA BcB AbA BcB AbA BcB", "r²SCAN+rVV10": 0.984, "LDA": 0.763, "HSE06": 1.316}, {"member": "AbA BcB CaC AbA BcB CaC", "r²SCAN+rVV10": 0.895, "LDA": 0.613, "HSE06": 1.225}], "agreement": {"margin": 0.01, "all methods": {"on_each_member's_sign": {"agree": 2, "disagree": 0}, "on_each_pair's_order": {"agree": 1, "disagree": 0}}, "LDA against r²SCAN+rVV10": {"on_each_member's_sign": {"agree": 2, "disagree": 0}, "on_each_pair's_order": {"agree": 1, "disagree": 0}, "mean_difference": -0.252, "mean_absolute_difference_as_percent_of_the_mean_size": 26.8, "mean_absolute_difference_in_changes_between_members_as_percent_of_their_mean_size": 68.5}, "HSE06 against r²SCAN+rVV10": {"on_each_member's_sign": {"agree": 2, "disagree": 0}, "on_each_pair's_order": {"agree": 1, "disagree": 0}, "mean_difference": 0.331, "mean_absolute_difference_as_percent_of_the_mean_size": 35.2, "mean_absolute_difference_in_changes_between_members_as_percent_of_their_mean_size": 2.2}}}]}